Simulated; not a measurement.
{"formula": "CdFeSn(PO4)3", "space_group": "R3c", "property": "Mössbauer parameters", "of": {"nucleus": "119Sn"}, "method": {"name": "r²SCAN", "program": "dft", "known_error": "In our tests its isomer shifts missed 27 measured ones by 0.12 mm/s on average, and its splittings were typically a quarter off, and too large for tin(II)."}, "notes": ["The parameters are for atoms at rest. Velocities are for the γ ray of 23.87 keV. They are calculated without the U, on the structure and in the magnetic order that r²SCAN+U gave. The splitting has the sign of eQVzz, for the excited level's tabulated quadrupole moment Q of −132 mb (Stone, IAEA, INDC(NDS)-0833, 2021).", "The hyperfine field rests on the calculated magnetic order, leaves out its orbital and dipolar parts, and isn't given as a value. At Sb in Pd₂MnSb it was 15% too large (Phys. Rev. C 13, OSTI 7362589).", "The isomer shift is against CaSnO₃ or SnO₂, from the density at the nucleus by a straight line that is fitted to the measured shifts of 27 sites. How well it ranks similar crystals hasn't been tested.", "Spin–orbit coupling is left out, which can move the gradients at and beside Sn. In our tests it moved some heavy elements' by next to nothing, and Bi's in Bi₂Se₃ by over half.", "The gradients are those of the magnetic state, whose order, uneven filling of the orbitals or slight distortion can give a site a gradient or an asymmetry that the structure's symmetry forbids.", "The remaining notes are on the crystal's structure and ground state.", "In our tests on oxides, the gap in r²SCAN with a U missed measured ones by 0.5 eV on average, and was about as often too wide as too narrow.", "r²SCAN+U can choose the wrong magnetic order, or give one to a crystal that really has none."], "structure": {"cell": {"a": 8.645, "c": 21.684}, "sites": [["Cd", "6a", 0, 0, -0.0007], ["Fe", "6a", 0, 0, 0.1437], ["Sn", "6a", 0, 0, 0.3508], ["P", "18b", 0.0019, 0.2944, 0.2458], ["O", "18b", 0.0015, 0.1948, 0.1885], ["O", "18b", 0.0162, 0.1834, 0.9152], ["O", "18b", 0.1378, 0.4601, 0.9726], ["O", "18b", 0.1692, 0.4802, 0.2451]], "relaxed_in": "r²SCAN+U (U = 2.5 eV on Fe)", "starting_structure": "a calculated one from the Materials Project"}, "values": {"sites": {"Sn": {"isomer_shift_mm_per_s": -0.29, "quadrupole_splitting_mm_per_s": -0.05, "Vzz_1e21_V_per_m2": 0.6, "asymmetry": 0, "Vzz_axis": "along c", "contact_hyperfine_field_T": null}}}, "ground_state": {"method": "r²SCAN+U", "program": "dft", "energy_above_hull_meV_per_atom": 0, "magnetic_order": "antiferromagnetic"}, "notes_on_the_results": {"notes": ["At Sn the calculation gives a contact hyperfine field of size 0.1 T.", "By Löwdin's projections, Sn's valence shell holds 0.74 s and 1.39 p electrons, of which the p orbital along the axis of Vzz holds 0.47 electrons, and the two across it 0.46 each on average. These counts move charge from anions to cations, so they compare only between sites with like neighbours, and to about 0.03 electron. In our tests an imbalance of under 0.2 electron followed the gradient poorly. In a few test crystals an s electron was worth about +3.6 mm/s of shift, and a p electron −0.4."]}, "run_times": {"this_property": ["r²SCAN single point, 2 runs (36 atoms, spin-polarised): 19 s (3×3×3 k-mesh) and 80 s (108 k-points) on 16 vCPUs (Intel Xeon).", "r²SCAN single point with electric field gradients (36 atoms, 108 k-points, spin-polarised): 75 s on 16 vCPUs (Intel Xeon).", "r²SCAN single point (36 atoms, 108 k-points, spin-polarised): 36 s on 16 vCPUs (AMD EPYC).", "Together these used 56 vCPU-minutes."]}}